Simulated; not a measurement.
{"formula": "Li2Mo(PO4)2", "space_group": "Cc", "property": "magnetic ground state among collinear orders", "method": {"name": "r²SCAN+U (U = 2.7 eV on Mo)", "program": "dft", "known_error": "On oxides and halides with a U in our tests, it told rightly whether a magnet has a net moment or is an antiferromagnet in 158 of 184, missed measured ordered moments by 0.3 μB on average, and gave an order to 10 of 11 that really have none. Its competing phases and elements may have used any of our builds. Put on one zero, their energies agreed within 0.13 meV per atom in nine of ten, but about one magnetic run in fifty ended in another state."}, "notes": ["The moments are spins alone, and a site's is that within a sphere whose radius is about 0.4 of its atom's shortest bond. That holds only a third to three quarters of a 4d or 5d ion's spin.", "The gap in r²SCAN+U may be too narrow, but a U on Mo or W can also open a gap in a crystal that is really a metal."], "caution": "Some of these results are doubtful; see the notes after them.", "structure": {"cell": {"a": 8.968, "b": 4.825, "c": 15.644, "beta": 98.19}, "sites": [["Li", "4a", 0, 0.1678, 0], ["Li", "4a", 0.1806, 0.2181, 0.3857], ["Mo", "4a", 0.1341, 0.2879, 0.1943], ["P", "4a", 0.2819, 0.1905, 0.5863], ["P", "4a", 0.4891, 0.267, 0.3022], ["O", "4a", 0.0266, 0.0455, 0.729], ["O", "4a", 0.0392, 0.0994, 0.8888], ["O", "4a", 0.0781, 0.4893, 0.2971], ["O", "4a", 0.1747, 0.0624, 0.0891], ["O", "4a", 0.2442, 0.3986, 0.6545], ["O", "4a", 0.2692, 0.3128, 0.4969], ["O", "4a", 0.3204, 0.1908, 0.2882], ["O", "4a", 0.446, 0.0911, 0.6109]], "relaxed_in": "r²SCAN+U (U = 2.7 eV on Mo)", "starting_structure": "a calculated one from the Alexandria database"}, "values": {"magnetic_order": "ferromagnetic", "kind_of_order_is_decided_in_this_method": false, "net_moment_μB_per_formula_unit": 2.0, "magnetisation_T": 0.14, "site_moments_μB": {"Mo": 1.1}, "list_of_orders": [{"order": "spins opposed in none of the Mo–Mo pairs at 4.83 Å, none at 5.09 Å and all at 8.09 Å", "energy_meV_per_magnetic_atom": 0.0}, {"order": "spins opposed in none of the Mo–Mo pairs at 4.83 Å, none at 5.09 Å and half at 8.09 Å", "energy_meV_per_magnetic_atom": 0.0}, {"order": "parallel spins", "energy_meV_per_magnetic_atom": 0}, {"order": "spins opposed in all of the Mo–Mo pairs at 4.83 Å, half at 5.09 Å and half at 8.09 Å", "energy_meV_per_magnetic_atom": 0.7}]}, "ground_state": {"method": "r²SCAN+U", "program": "dft", "energy_above_hull_meV_per_atom": 24}, "notes_on_the_results": {"notes": ["By their coarse meshes of k-points, the list's energies can be several meV off.", "The magnetic order is undecided, since the lowest states are too close to rank with confidence. One of them has opposed spins and no net moment, and the values are for another.", "This is the lowest state found from 11 collinear starts. The list's distances and energies, per Mo, are from rougher runs with fewer k-points, on the structure relaxed from parallel spins. With the full k-points, and relaxed only where that promised a gain, the best other state lies within 0.1 meV per Mo of it. In the rougher runs, an opposed order at +1.7 meV per Mo has a gap in r²SCAN+U that is 0.31 eV wider than parallel spins'. The list leaves out further states, from +1.1 up.", "The electrons with a U may settle in several states, and this is the lowest that a search found in this cell."]}}